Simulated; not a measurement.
{"material": "amorphous Hf₆₄Al₂₅Y₁₁ oxide", "family": "amorphous high-κ oxides", "design": {"base": "Hf", "second": "Y", "second_percent": 11, "third": "Al", "third_percent": 25, "fourth": null, "fourth_percent": 0, "nitrogen": 0}, "nominal_atomic_percent": {"Al": 8.87, "Hf": 22.7, "O": 64.54, "Y": 3.9}, "method": "One cell of this glass, which learned potentials quenched from the melt and DFT then relaxed. One cell's values scatter about the glass's. Springs kept the hot anions from pairing. So fast a quench leaves more disorder than a real glass has, and the composition may really crystallise or unmix. VASP then calculated the cells in r²SCAN+rVV10 at one k-point, without spin. A cell counts as relaxed if no force is over 0.15 eV/Å. A learned potential proposes how the ions follow a strain or a field, and directions in which it slides are pinned. That can leave one cell's modulus a fifth too high. The moduli are Voigt's averages, an upper bound. Neighbours are counted within 1.32 times the cation's usual distance to its three nearest anions, and their means are over the cations. The mean bond length averages each kind of bond's median. The formation energy is from the elements' crystals and molecules, whose runs had their own cutoff and k-meshes, with no correction. The electrons' responses are plain r²SCAN's. The spectrum is of independent electrons on a finer mesh, with the empty bands raised by HSE06's shift. Tauc's line is fitted where α is 30,000 to 200,000 per cm, and no gap is given where it ends well below the cells' lowest transitions. The index is at 633 nm, from ε∞ in a finite field, with that spectrum's dispersion.", "check_against_measurements": {"summary": "Against measurements on dense films and bulk glasses of oxides and oxynitrides, this method's mean error, and its root-mean-square error in a change, were: density 1% low and 5% (45 cases); Young's modulus 18% low and 21% (29 cases); index 1% high and 3% (34 cases); dielectric constant κ 3% low and 37% (76 cases); Tauc gap 13% low and 23% (31 cases, and 1 with no value). Over amorphous materials of all sorts, they were 1% high and 2% for 50 bond lengths, and 1% high and 13% for 53 coordination numbers. No formation energy or thermal conductivity was compared.", "properties": {"density": {"bar": "met", "least_change_taken_as_resolved": "12%"}, "Young's modulus": {"bar": "missed, with an error in a change of 21% (23% among films), against a bar of 11% and 64% for predicting no change", "least_change_taken_as_resolved": "26%"}, "refractive index": {"bar": "missed, with an error in a change of 4.1% among films, against a bar of 3.5% and 19% for predicting no change", "least_change_taken_as_resolved": "7%"}, "dielectric constant κ": {"bar": "missed, with an error in a change of 37% (45% among films), against a bar of 15% and 90% for predicting no change", "least_change_taken_as_resolved": "57%"}, "Tauc gap": {"bar": "missed, with an error in a change of 23%, against a bar of 9% and 39% for predicting no change", "least_change_taken_as_resolved": "26%"}, "mean bond length": {"bar": "missed, with an error in a change of 2.7% among films, against a bar of 2% and 22% for predicting no change", "least_change_taken_as_resolved": "4%"}, "mean coordination number": {"bar": "missed, with an error in a change of 13% (15% among films), against a bar of 10% and 69% for predicting no change", "least_change_taken_as_resolved": "17%"}}}, "atoms_in_the_cell": {"Al": 9, "Hf": 22, "O": 65, "Y": 5}, "density_g_per_cm3": 7.592, "youngs_modulus_gpa": 148.458, "mean_coordination": 5.972, "mean_bond_length_angstrom": 2.082, "formation_energy_ev_per_atom": -3.628, "bulk_modulus_gpa": 130.426, "shear_modulus_gpa": 56.651, "failures": [], "structure_from_the_learned_potential": {"cubic_cell_side_angstrom": 10.754, "positions_angstrom": {"Al": [[1.393, 5.948, 2.919], [4.954, 5.196, 6.054], [10.26, 6.374, 0.69], [4.639, 9.689, 3.104], [9.348, 1.494, 0.616], [0.684, 3.478, 0.921], [9.327, 1.881, 6.022], [1.736, 5.645, 9.641], [7.747, 0.021, 9.975]], "Hf": [[8.286, 4.731, 6.265], [0.054, 9.168, 9.837], [3.562, 3.613, 3.924], [6.123, 7.861, 6.018], [6.445, 8.425, 0.369], [5.267, 5.798, 9.324], [4.935, 0.082, 7.697], [8.292, 7.017, 3.239], [0.117, 2.725, 8.406], [1.253, 9.05, 2.672], [8.281, 6.984, 8.55], [2.857, 7.57, 5.356], [10.468, 7.972, 6.006], [3.163, 8.475, 8.827], [6.919, 4.992, 1.063], [3.975, 3.701, 0.685], [3.573, 2.861, 7.171], [9.253, 3.872, 2.939], [0.849, 5.13, 6.413], [0.498, 1.529, 3.734], [6.382, 1.487, 1.596], [8.285, 10.133, 7.261]], "O": [[7.979, 4.913, 8.292], [10.338, 9.339, 7.577], [6.473, 10.403, 0.372], [0.328, 7.185, 2.015], [6.629, 5.914, 2.797], [9.659, 8.23, 4.208], [2.205, 2.663, 0.545], [4.333, 6.883, 6.659], [4.686, 7.678, 9.873], [9.829, 7.314, 10.016], [1.021, 6.216, 4.69], [7.589, 3.278, 1.942], [3.919, 5.653, 4.612], [9.565, 10.718, 10.363], [6.271, 9.765, 6.61], [8.007, 8.321, 1.71], [1.685, 7.406, 9.689], [9.773, 6.217, 6.89], [7.07, 8.206, 4.251], [1.063, 4.63, 8.376], [7.758, 1.801, 10.495], [2.261, 3.856, 5.85], [1.373, 9.049, 5.136], [10.347, 2.729, 10.315], [7.742, 2.855, 6.431], [4.992, 5.669, 0.823], [9.462, 2.485, 4.301], [8.947, 5.277, 4.323], [10.426, 2.266, 1.876], [0.413, 4.43, 2.589], [6.378, 7.049, 7.998], [8.313, 0.771, 1.948], [2.511, 7.467, 3.181], [3.638, 0.995, 6.411], [7.009, 0.513, 8.4], [10.183, 3.616, 6.605], [7.131, 6.492, 10.359], [8.913, 5.569, 1.528], [3.343, 4.98, 9.83], [5.898, 0.195, 3.079], [4.154, 10.184, 9.431], [2.878, 4.914, 2.328], [8.29, 8.149, 6.701], [1.878, 1.943, 8.146], [6.614, 5.748, 5.706], [7.866, 9.014, 9.313], [0.366, 1.233, 5.682], [3.012, 10.158, 2.451], [1.553, 7.074, 6.948], [1.084, 9.613, 0.749], [4.923, 1.983, 8.382], [0.664, 5.138, 0.185], [4.969, 3.284, 2.471], [3.436, 9.253, 7.02], [4.517, 8.56, 4.528], [2.335, 2.13, 3.538], [5.927, 3.947, 10.273], [4.769, 3.41, 5.52], [5.117, 8.526, 1.827], [9.514, 1.33, 7.796], [4.887, 4.531, 7.729], [10.704, 10.494, 3.17], [4.64, 1.714, 0.511], [1.688, 10.003, 9.038], [8.579, 0.24, 5.523]], "Y": [[4.517, 6.599, 2.703], [2.877, 0.437, 0.285], [8.252, 10.102, 3.509], [6.944, 2.791, 8.611], [1.654, 10.708, 6.847]]}}, "structure_relaxed_by_dft": {"cubic_cell_side_angstrom": 10.734, "positions_angstrom": {"Al": [[1.392, 5.94, 2.931], [4.939, 5.177, 6.052], [10.25, 6.363, 0.684], [4.626, 9.674, 3.105], [9.309, 1.516, 0.617], [0.681, 3.471, 0.928], [9.314, 1.874, 6.006], [1.744, 5.623, 9.631], [7.726, 0.031, 9.958]], "Hf": [[8.262, 4.712, 6.241], [0.04, 9.158, 9.809], [3.558, 3.606, 3.914], [6.124, 7.842, 6.008], [6.421, 8.416, 0.35], [5.278, 5.786, 9.294], [4.926, 0.076, 7.67], [8.29, 7.008, 3.212], [0.098, 2.719, 8.399], [1.24, 9.023, 2.679], [8.29, 6.974, 8.522], [2.863, 7.559, 5.358], [10.45, 7.956, 5.978], [3.153, 8.436, 8.788], [6.909, 4.987, 1.048], [3.968, 3.689, 0.675], [3.553, 2.848, 7.166], [9.235, 3.865, 2.929], [0.844, 5.125, 6.419], [0.487, 1.525, 3.725], [6.361, 1.495, 1.603], [8.275, 10.126, 7.253]], "O": [[7.949, 4.907, 8.268], [10.332, 9.312, 7.571], [6.456, 10.387, 0.374], [0.319, 7.163, 2.022], [6.627, 5.897, 2.791], [9.653, 8.222, 4.177], [2.196, 2.658, 0.535], [4.317, 6.859, 6.695], [4.683, 7.662, 9.845], [9.813, 7.298, 9.995], [1.0, 6.221, 4.7], [7.584, 3.273, 1.921], [3.9, 5.649, 4.627], [9.55, 10.723, 10.342], [6.271, 9.745, 6.594], [7.996, 8.304, 1.683], [1.69, 7.377, 9.685], [9.75, 6.199, 6.877], [7.065, 8.182, 4.239], [1.064, 4.609, 8.369], [7.722, 1.808, 10.473], [2.248, 3.846, 5.835], [1.368, 9.033, 5.122], [10.291, 2.769, 10.303], [7.725, 2.836, 6.409], [4.978, 5.664, 0.817], [9.446, 2.492, 4.3], [8.93, 5.272, 4.316], [10.404, 2.259, 1.876], [0.419, 4.422, 2.593], [6.387, 7.055, 7.979], [8.29, 0.781, 1.946], [2.508, 7.446, 3.183], [3.618, 1.001, 6.387], [6.982, 0.519, 8.384], [10.155, 3.607, 6.604], [7.126, 6.485, 10.326], [8.901, 5.556, 1.513], [3.348, 4.953, 9.79], [5.88, 0.196, 3.083], [4.159, 10.146, 9.401], [2.879, 4.906, 2.338], [8.289, 8.139, 6.676], [1.863, 1.934, 8.142], [6.594, 5.735, 5.695], [7.874, 9.014, 9.284], [0.362, 1.234, 5.676], [2.996, 10.129, 2.462], [1.559, 7.068, 6.957], [1.061, 9.583, 0.753], [4.889, 1.967, 8.38], [0.676, 5.128, 0.196], [4.972, 3.273, 2.463], [3.445, 9.236, 6.984], [4.52, 8.531, 4.523], [2.331, 2.124, 3.525], [5.914, 3.944, 10.252], [4.758, 3.399, 5.512], [5.111, 8.515, 1.826], [9.493, 1.313, 7.782], [4.906, 4.5, 7.715], [10.672, 10.476, 3.162], [4.625, 1.707, 0.506], [1.701, 9.966, 9.022], [8.567, 0.243, 5.506]], "Y": [[4.525, 6.59, 2.707], [2.872, 0.418, 0.275], [8.229, 10.086, 3.503], [6.908, 2.79, 8.586], [1.644, 10.686, 6.835]]}}, "run_times": ["melt and quench on the learned potential PET-MAD-S 1.6 (with VASP's single points, to correct its pressure), 6 runs (96 to 104 atoms): 8,055 to 9,783 s each on 4 vCPUs (AMD EPYC).", "r²SCAN+rVV10 relaxation in VASP, 6 runs (96 to 104 atoms): 339 to 1,042 s each on 16 vCPUs (AMD EPYC).", "r²SCAN response to a field in VASP, 4 runs (96 to 104 atoms): 1,541 to 1,902 s each on 16 vCPUs (AMD EPYC).", "r²SCAN+rVV10 force constants in VASP, 4 runs (96 to 104 atoms): 628 to 713 s each on 16 vCPUs (AMD EPYC).", "r²SCAN+rVV10 elastic constants in VASP, 6 runs (96 to 104 atoms): 785 to 1,070 s each on 16 vCPUs (AMD EPYC, Intel Xeon).", "HSE06 levels in VASP, 4 runs (96 to 104 atoms): 148 to 355 s each on 16 vCPUs (AMD EPYC, Intel Xeon).", "r²SCAN optical spectrum in VASP, 4 runs (96 to 104 atoms): 600 to 978 s each on 16 vCPUs (AMD EPYC)."]}